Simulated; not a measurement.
{"step": "SiH2I2* → SiHI2* + H*", "covered_by": "Cl*, 10 in the cell, or 6.3 a nm²", "face": "PtSi(011)", "about": "Part of a network of reactions for the thermal atomic layer deposition of PtSi on itself. The slab was cut from the crystal at rev-vdW-DF2's lattice (a = 5.657, b = 3.626, c = 5.967 Å), and is 8.2 Å thick, with its lowest 50% of atoms held and Si outermost. In rev-vdW-DF2 it had the lowest surface energy of 37 endings of 9 low-index faces that aren't polar, each in its smallest cell, at chemical potentials midway between those of the film's equilibria with its two neighbouring solids. In rev-vdW-DF2's tests of this slab with Cl, CO and an adatom, a finer k-mesh than the energies' moved an energy of adsorption by up to 0.02 eV (1.4%), and more held layers by 0.11 eV (9.7%), where the percentages are of those energies' mean size.", "method": "Plane-wave PAW DFT in our DFT code. rev-vdW-DF2 made the structures and vibrations, from starts that learned potentials proposed, and r²SCAN+rVV10, optB88-vdW and RPBE are single points on those structures. optB88-vdW is close kin to rev-vdW-DF2, so their agreement shows little. RPBE has no dispersion, so it binds large fragments too weakly, to the slab and to each other. A star marks what is adsorbed. Energies are electronic, with no zero-point energy unless they say so. PET-MAD ran with D3 dispersion. The slab is Pt48Si48, with its lowest 48 atoms held, in a cell of 1.58 nm² by 27.5 Å, with a dipole correction. Its k-mesh is 2×2 shifted for structures and 2×2 shifted for energies, which are extrapolated from a Gaussian smearing of 0.2 eV. Each energy had a search for lower electronic states. rev-vdW-DF2's also tested for a magnet, and the other methods have spin only where it found one. In a bond or a structure the slab's atoms are marked (s) and the layer's (l), and z is from the slab's highest atom under the layer alone. Atoms count as bonded within 1.22 times the sum of their covalent radii plus 0.1 Å, and hollows of different stacking aren't told apart. Wavenumbers are with the slab held still, so by the reduced mass the stretch of a bond to one of its atoms is too low, by up to about half where that atom is much the lighter. The layer is held still too, so the stretch of a heavy atom's bond to one of its light atoms can be several times too low. The layer's copies are spectators, and whatever the equation names is added to them. Every structure has that same count, which stay whole on the slab but are arranged anew, and its energy is taken against the layer alone, as its own search arranged it, which needn't be the lowest way. What is added can squeeze the spectators into the rest of a small cell, which can cost more than on a wide face at this coverage. Only a metal atom that is added, bare or in a complex, may bond to spectators, and not if one of its ligands is their like. Any other bond to one counts as another species, and so as another step. Whether such a layer would form, or last at a process's temperature, isn't tested here. Each reactant and product is at its lowest found, in a cell of its own with the whole layer. But SiH2I2* was sought by landing the free molecule, so a lower form may lie behind a barrier. A path may pass through such a form, and the values still count from the given one.", "the_layer_alone_in_rev-vdW-DF2": {"copies_by_their_bonds": {"Cl to 1 Si": 8, "Cl to 1 Pt and 1 Si": 2}}, "search": "The learned potential PET-MAD began 18 scans and 40 guesses with the bonds half made, tried tops in 112 further arrangements of the spectators, and refined the lowest. DFT tried 2 of its lowest paths, and a lower one may exist. Moves between sites, of the spectators too, are taken to be faster than the step.", "known_errors": ["Against 15 barriers of small molecules on Ru, Rh, Ir and NiAl, derived from measurements (three are those of functionals that match molecular beams, one of them RPBE), the mean absolute error was 0.41 eV (46% of the mean size) in rev-vdW-DF2, 0.50 (55%) in r²SCAN+rVV10, 0.35 (39%) in optB88-vdW and 0.16 (18%) in RPBE. On average rev-vdW-DF2 put the 7 from the gas 0.56 eV (77%) too low, the 5 splittings on the surface 0.29 eV (31%) too low and the 3 recombinations 0.28 eV (22%) too high. In rev-vdW-DF2, 29 differences between them of over 0.2 eV (0.87 on average) were 58% off, and 86% had the right sign. So rev-vdW-DF2 missed our pass mark (0.2 eV and 25%, with differences under 50% off and 85% right in sign). RPBE met it. Trends between faces are barely tested. No measured case had a halogen, a precursor or a large ligand, or was on Mo or a silicide.", "That check is of clean faces. Among spectators only two values were checked, water's binding among O on Ru and CO's barrier to burning among O on Rh (with 0.44 of a layer, against the measured 0.5), and the mean absolute error was 0.18 eV (20% of the mean size) in rev-vdW-DF2, 0.33 (37%) in r²SCAN+rVV10, 0.18 (21%) in optB88-vdW and 0.27 (30%) in RPBE. These are too few for a pass.", "A lower arrangement may exist. A fragment that is no step's reactant has seldom had such a start.", "Of 161 random states and tops on covered faces, a search twice as long from another seed found one lower by over 0.1 eV for 29 (18%), by 1.12 eV at most, and only a higher one for 25. It found one for 1 of the 2 that had none.", "In 14 random cases with no spin in the narrower cells, VASP's r²SCAN+rVV10 gave the saddles' heights over their two ends within 0.008 eV of this program's on average (1.0% of their mean size), and 0.04 eV at worst."], "outcome": "The top is a saddle that was converged on DFT's forces, with a negative curvature along its mode. DFT relaxations from its two sides gave the structures before and after it. Those could stop at 0.05 eV/Å, so either may be a shelf and no true minimum.", "top_above_the_reactants_eV": {"covered": {"rev-vdW-DF2": 1.23, "r²SCAN+rVV10": 1.26, "optB88-vdW": 1.45, "RPBE": 2.62, "range": "1.39 eV, 85% of their mean size (0.22 eV without RPBE)"}, "clean": {"rev-vdW-DF2": 0.34, "r²SCAN+rVV10": 0.34, "optB88-vdW": 0.46, "RPBE": 0.47}}, "top_above_the_free_molecule_eV": {"covered": {"rev-vdW-DF2": 0.91, "r²SCAN+rVV10": 0.92, "optB88-vdW": 0.97, "RPBE": 2.84, "range": "1.93 eV, 137% of their mean size (0.06 eV without RPBE)", "signs": "agree"}, "clean": {"rev-vdW-DF2": -0.24, "r²SCAN+rVV10": -0.3, "optB88-vdW": -0.21, "RPBE": 0.76}}, "top_above_the_products_eV": {"covered": {"rev-vdW-DF2": 0.96, "r²SCAN+rVV10": 1.06, "optB88-vdW": 1.08, "RPBE": 1.03, "range": "0.12 eV, 12% of their mean size (0.12 eV without RPBE)"}, "clean": {"rev-vdW-DF2": 1.71, "r²SCAN+rVV10": 1.97, "optB88-vdW": 1.78, "RPBE": 1.98}}, "reaction_energy_eV": {"covered": {"rev-vdW-DF2": 0.27, "r²SCAN+rVV10": 0.21, "optB88-vdW": 0.37, "RPBE": 1.59, "range": "1.38 eV, 226% of their mean size (0.16 eV without RPBE)", "signs": "agree"}, "clean": {"rev-vdW-DF2": -1.37, "r²SCAN+rVV10": -1.63, "optB88-vdW": -1.33, "RPBE": -1.51}}, "rise_of_the_top_from_the_clean_face_eV": {"rev-vdW-DF2": 1.15, "r²SCAN+rVV10": 1.22, "optB88-vdW": 1.18, "RPBE": 2.08, "range": "0.93 eV, 66% of their mean size (0.07 eV without RPBE)", "signs": "agree"}, "rates": {"about": "By transition-state theory, at kT/h over the highest in free energy of the top and the two sides, with no tunnelling, diffusion or count of equivalent paths. Where two fragments meet, a constant is per site, and is to be multiplied by both coverages. The adsorbate's atoms vibrate harmonically on a rigid slab, with imaginary modes and those under 50 cm⁻¹ raised to that, which understates the entropy of what is loosely bound. They leave out the layer's own vibrations and the entropy of its arrangements.", "°C": [200, 300, 400], "forward": {"rev-vdW-DF2_zero_point_change_to_the_top_eV": -0.06, "rev-vdW-DF2_prefactor_over_the_top_at_300_°C_per_s": "4.2e+11", "log10_rate_constant_per_s": {"rev-vdW-DF2": [-0.8, 1.4, 2.9], "r²SCAN+rVV10": [-1.2, 1.1, 2.7], "optB88-vdW": [-3.1, -0.5, 1.3], "RPBE": [-15.6, -10.9, -7.5], "range": [14.8, 12.3, 10.4], "range_without_RPBE": [2.3, 1.9, 1.6]}}, "backward": {"rev-vdW-DF2_zero_point_change_to_the_top_eV": -0.05, "rev-vdW-DF2_prefactor_over_the_top_at_300_°C_per_s": "2.4e+12", "log10_rate_constant_per_s": {"rev-vdW-DF2": [2.7, 4.4, 5.6], "r²SCAN+rVV10": [1.7, 3.6, 4.9], "optB88-vdW": [1.4, 3.4, 4.7], "RPBE": [2.0, 3.8, 5.1], "range": [1.3, 1.0, 0.9], "range_without_RPBE": [1.3, 1.0, 0.9]}}, "from_the_gas": {"about": "Of an ideal gas that is trapped at every collision, and then either leaves or takes this step, on 15 sites a nm². It assumes a free way to where the path begins, which may be a ready hole in the layer, so the real chance may be orders of magnitude lower.", "collisions_per_site_and_s_at_10_Pa": [4800.0, 4400.0, 4000.0], "log10_chance_per_collision_if_the_way_in_is_free": {"rev-vdW-DF2": [-15.0, -13.2, -11.9], "r²SCAN+rVV10": [-15.1, -13.3, -11.9], "optB88-vdW": [-15.6, -13.7, -12.3], "RPBE": [-35.5, -30.1, -26.3], "range": [20.5, 16.9, 14.4], "range_without_RPBE": [0.6, 0.5, 0.4]}}}, "in_rev-vdW-DF2": {"apart": {"SiH2I2*": "it lies clear of the slab", "H*": "H to 1 Pt", "SiHI2*": "Si to 1 Pt"}, "along_the_path": {"before": {"eV_against_the_top_on_the_structures_mesh": -1.01, "parting_Si2–H4_Å": 1.49, "bonded": "it lies clear of the slab"}, "top": {"eV_against_the_top_on_the_structures_mesh": 0.0, "parting_Si2–H4_Å": 1.77, "bonded": "Si to 1 Pt; H to 1 Pt; I to 1 Pt"}, "after": {"eV_against_the_top_on_the_structures_mesh": -0.3, "parting_Si2–H4_Å": 2.81, "bonded": "Si to 1 Pt; H to 1 Pt; I to 1 Pt"}}, "at_the_top": {"bonds_to_the_slab_Å": {"Si2–Pt(s)": [2.64], "H4–Pt(s)": [1.74], "I5–Pt(s)": [2.89]}, "own_bonds_Å": {"I1–Si2": 2.53, "Si2–H3": 1.48, "Si2–H4": 1.77, "Si2–I5": 2.53}, "bader_charge_e": 0.33, "bader_charges_e": {"I1": -0.37, "Si2": 1.74, "H3": -0.57, "H4": -0.27, "I5": -0.2}, "work_function_eV": {"the_layer_alone": 5.53, "with_it": 5.49}, "wavenumbers_cm-1": "34i 43 50 67 85 99 156 252 320 506 614 726 783 1348 2172", "to_the_nearest_spectators_Å": ["H3–Cl(l) 2.54", "Si2–Cl(l) 3.20", "I5–Cl(l) 3.38"], "structure_Å": "I1 0.00 0.00 3.41; Si2 -0.48 1.31 1.29; H3 -1.71 1.94 1.82; H4 0.31 -0.09 0.56; I5 1.09 3.28 1.52; Pt(s) -1.28 1.66 -1.19; Pt(s) 0.84 -0.26 -1.09; Pt(s) 0.29 4.16 -1.11; Cl(l) -2.70 4.27 1.54; Cl(l) -3.38 0.00 1.65; Cl(l) 3.64 5.49 1.27"}}, "notes": ["SiH2I2* is bound differently on the clean face (I to 1 Si), so the two faces' values are of unlike states.", "The two faces' tops are bound in unlike ways, so their difference includes a change of path.", "In RPBE the reactant lies above the free molecule at this structure, so barriers and rates from that state mean little there."], "notes_on_the_results": {"doubts": ["SiH2I2*, with the layer, moves an atom of the slab by about 0.78 Å, so it doesn't simply lie on the face as that was cut.", "H*, with the layer, moves an atom of the slab by about 0.88 Å, so it doesn't simply lie on the face as that was cut.", "The top, with the layer, moves an atom of the slab by about 0.85 Å, so it doesn't simply lie on the face as that was cut."]}, "run_times": ["a search for a fragment's layers with the learned potential PET-MAD (120 atoms): 2,849 s on 16 vCPUs (AMD EPYC).", "anneals by molecular dynamics, and relaxations with a learned potential, and not DFT (106 atoms): 111 s on one shared H100.", "relaxations with a learned potential, and not DFT (106 atoms): 1 s on one shared H100.", "rev-vdW-DF2 relaxation of a slab in our DFT code, 5 runs (106 atoms): 118 to 301 s each on 16 vCPUs (AMD EPYC, Intel Xeon).", "rev-vdW-DF2 single point on a slab in our DFT code, with a search for lower electronic states, 4 runs (106 to 111 atoms): 56 to 751 s each on 16 vCPUs (AMD EPYC, Intel Xeon).", "a search for a fragment's poses with the learned potential PET-MAD (101 atoms): 768 s on 16 vCPUs (AMD EPYC).", "a search for a step's saddles with the learned potential PET-MAD, 2 runs (101 to 111 atoms): 1,812 to 2,932 s each on 16 vCPUs (AMD EPYC).", "a search for a fragment's poses among spectators with the learned potential PET-MAD (111 atoms): 517 s on 16 vCPUs (AMD EPYC).", "rev-vdW-DF2 search for a saddle and its ends in our DFT code, with the learned potential PET-MAD choosing the steps (111 atoms): 2,961 s on 16 vCPUs (Intel Xeon).", "r²SCAN+rVV10 single point on a slab in our DFT code, with a search for lower electronic states, 2 runs (106 to 111 atoms): 271 to 280 s each on 16 vCPUs (AMD EPYC, Intel Xeon).", "optB88-vdW single point on a slab in our DFT code, with a search for lower electronic states, 2 runs (106 to 111 atoms): 74 to 90 s each on 16 vCPUs (AMD EPYC, Intel Xeon).", "RPBE single point on a slab in our DFT code, with a search for lower electronic states, 2 runs (106 to 111 atoms): 40 to 105 s each on 16 vCPUs (AMD EPYC, Intel Xeon).", "rev-vdW-DF2 force constants of an adsorbate by finite differences in our DFT code (111 atoms): 1,620 s on 16 vCPUs (Intel Xeon)."]}